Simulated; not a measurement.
{"fragment": "SiCl2CH3", "formula": "SiCH3Cl2", "face": "C49-TiSi₂(021)", "about": "Part of a network of reactions for the thermal atomic layer deposition of TiSi2 on itself. The slab was cut from the crystal at rev-vdW-DF2's lattice (a = 3.537, b = 13.585, c = 3.572 Å), and is 8.6 Å thick, with its lowest 56% of atoms held and Si outermost. In rev-vdW-DF2 it had the lowest surface energy, by only 0.1%, of 34 endings of 9 low-index faces that aren't polar, each in its smallest cell, at chemical potentials midway between those of the film's equilibria with its two neighbouring solids. In rev-vdW-DF2's tests of this slab with Cl, CO and an adatom, a finer k-mesh than the energies' moved an energy of adsorption by up to 0.010 eV (0.7%), a wider cell (where the site was the same) by 0.01 eV (0.8%), and more held layers by 0.04 eV (3.3%), where the percentages are of those energies' mean size. By rev-vdW-DF2's static energies this ending would take up more Si even at the film's Si-poor limit, so a lone fragment here binds to a face that would probably be partly covered. The solid TiSi2 of a cycle's reactions is the usual form, against which this one's static energy is -0.015 eV an atom in rev-vdW-DF2. The film is taken to be this form of the crystal, though it may grow in another, or be amorphous.", "method": "Plane-wave PAW DFT. rev-vdW-DF2 made the structures and vibrations, from starts that learned potentials proposed, and r²SCAN+rVV10, optB88-vdW and RPBE are single points on those structures. optB88-vdW is close kin to rev-vdW-DF2, so their agreement shows little, and RPBE has no dispersion, so it binds large fragments too weakly. A star marks what is adsorbed. Each fragment is alone in its cell on a clean face, where a film that grows is crowded and rough. Energies are electronic, with no zero-point energy unless they say so. The slab is Ti30Si60, with its lowest 50 atoms held, in a cell of 1.36 nm² by 25 Å, with a dipole correction. Its k-mesh is 2×2 shifted for structures and 3×3 for energies, which are extrapolated from a Gaussian smearing of 0.2 eV. Each energy had a search for lower electronic states. rev-vdW-DF2's also tested for a magnet, and the other methods have spin only where it found one. Free molecules and solids were relaxed in rev-vdW-DF2 too, in cells and meshes of their own, and each method has one cutoff for them and the slab. Atoms count as bonded within 1.22 times the sum of their covalent radii plus 0.1 Å, and hollows of different stacking aren't told apart. Wavenumbers are with the slab held still, so by the reduced mass the stretch of a bond to one of its atoms is too low, by up to about half where that atom is much the lighter.", "search": "The learned potential PET-MAD relaxed 112 starts, which were made by docking it at random sites. It then tried 64 changes to the lowest. Another learned potential relaxed 144 more starts. DFT relaxed 4 of the proposed structures.", "known_errors": ["Against 9 binding energies of H, O and small molecules on Ru, Rh and Ir, derived from measurements, the mean absolute error was 0.33 eV (29% of the mean size) in rev-vdW-DF2, 0.49 (43%) in r²SCAN+rVV10, 0.33 (29%) in optB88-vdW and 0.29 (25%) in RPBE. In rev-vdW-DF2, all of them were too strong. RPBE's error is mostly that of NH₃ and two alkanes, which it binds too weakly or not at all. In rev-vdW-DF2, 7 differences between them of over 0.2 eV (0.61 on average) were 25% off, and 100% had the right sign. So rev-vdW-DF2 missed our pass mark (0.2 eV and 25%, with differences under 50% off and 85% right in sign). Trends between faces are barely tested. No measured case had a halogen, a precursor or a large ligand, or was on Mo or a compound.", "A random 75 early fragments were searched again, about three times as hard and from another seed. In rev-vdW-DF2 that found a state over 0.1 eV lower (3% of a mean formation energy) in 6 of them, by at most 0.8 eV. The larger ones among them had had about 50 to 65 starts on PET-MAD, where later ones have 112."], "first_starts_that_became_something_else_on_PET-MAD": {"SiClCH3* + Cl*": 21, "SiCH3* + 2 Cl*": 8, "CH3* + SiCl2*": 1}, "formation_energy_eV": {"reaction": "CH4(g) + SiH4(g) + 2 HCl(g) → SiCl2CH3* + 3.5 H2(g)", "rev-vdW-DF2": -2.33, "r²SCAN+rVV10": -2.46, "optB88-vdW": -2.44, "RPBE": -1.22, "range": "1.24 eV, 59% of their mean size (0.13 eV without RPBE)", "signs": "agree"}, "in_rev-vdW-DF2": {"bonded": "Si to 1 Si", "bonds_to_the_slab_Å": {"Si5–Si(s)": [2.35]}, "own_bonds_Å": {"C1–H2": 1.1, "C1–H3": 1.1, "C1–H4": 1.1, "C1–Si5": 1.86, "Si5–Cl6": 2.1, "Si5–Cl7": 2.08}, "bader_charge_e": -0.14, "bader_charges_e": {"C1": -0.73, "H2": 0.04, "H3": 0.03, "H4": 0.04, "Si5": 2.0, "Cl6": -0.76, "Cl7": -0.75}, "work_function_eV": {"clean": 4.95, "with_it": 4.83}, "largest_move_of_a_slab_atom_Å": 0.2, "wavenumbers_cm-1": "29 44 48 80 98 146 176 185 197 297 456 499 702 769 779 1230 1387 1391 2939 3025 3026", "poses_and_their_eV_above_it_on_the_structures_mesh": [["Si to 1 Si", 0.0], ["Si to 1 Si", 0.02]], "structure_Å": "C1 0.00 0.00 2.86; H2 -0.34 0.99 2.53; H3 -0.80 -0.73 2.67; H4 0.22 0.03 3.93; Si5 1.54 -0.49 1.93; Cl6 3.01 0.95 2.37; Cl7 2.21 -2.28 2.77; Si(s) 1.36 -0.78 -0.39"}, "run_times": ["a search for a fragment's poses with the learned potential PET-MAD (97 atoms): 484 s on 16 vCPUs (AMD EPYC).", "relaxations with a learned potential, and not DFT (97 atoms): 20 s on one shared H100.", "rev-vdW-DF2 relaxation of a slab, 5 runs (90 to 97 atoms): 52 to 366 s each on 16 vCPUs (AMD EPYC, Intel Xeon).", "rev-vdW-DF2 single point on a slab, with a search for lower electronic states, 3 runs (90 to 97 atoms): 31 to 351 s each on 16 vCPUs (AMD EPYC, Intel Xeon).", "r²SCAN+rVV10 single point on a slab, with a search for lower electronic states, 2 runs (90 to 97 atoms): 119 to 342 s each on 16 vCPUs (AMD EPYC, Intel Xeon).", "optB88-vdW single point on a slab, with a search for lower electronic states, 2 runs (90 to 97 atoms): 33 to 105 s each on 16 vCPUs (AMD EPYC).", "RPBE single point on a slab, with a search for lower electronic states, 2 runs (90 to 97 atoms): 44 to 48 s each on 16 vCPUs (AMD EPYC).", "rev-vdW-DF2 force constants of an adsorbate by finite differences in the DFT code, 2 runs (97 atoms): 354 to 669 s each on 16 vCPUs (AMD EPYC, Intel Xeon)."]}